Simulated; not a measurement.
{"formula": "SiC", "crystal": "4H-SiC", "space_group": "P6_3mc", "property": "how much a point defect lowers the lattice thermal conductivity", "of": {"defect": "Sn on Si's site", "site": "2b (0.3333, 0.6667, 0.25)", "charge": 0, "unpaired_electrons": 0, "guest's_distance_from_that_site_in_r²SCAN_Å": 0.01, "masses_amu": {"Sn": 118.7, "Si": 28.1}, "1e20_per_cm3_as_percent_of_the_atoms": 0.1}, "series": ["Defects on Si's site in 4H-SiC, at a charge of 0, as scatterers of heat", "Sn on Si's site in 4H-SiC, at each charge, as a scatterer of heat", "Sn on Si's site in different crystals, at a charge of 0, as a scatterer of heat"], "method": {"programs": "VASP 6.6.1 for the forces, phono3py 4.13 for three-phonon scattering and the Boltzmann equation, FourPhonon 1.3 for four-phonon scattering, and our own scripts for the sum over the three lowest branches, isotope scattering (by Tamura's formula), relaxations, force constants and T-matrix", "steps": ["The defect's spin and starting structure were taken from a separate search of ours in VASP, among several structures. By that search's energies in r²SCAN, set against HSE06's band edges, this is its stable charge for Fermi levels from 0 to 3.14 eV above the valence-band top, in a gap of 3.14 eV.", "It was relaxed in r²SCAN in supercells of 72 and 256 sites, and from r²SCAN's structure in HSE06 and in PBEsol in 72, each at that method's own lattice constants. Since one k-point can distort a defect in the small supercell, r²SCAN relaxed it there with 3 symmetric ones, and the force that one alone then leaves was taken out of the other two methods' relaxations. Its distances and stretching constants are given for the large supercell in r²SCAN, and for the small one in the other two.", "In each of those, force constants were calculated for the guest and its first neighbours, and for any far-moved or spin-bearing atoms and their neighbours, by moves of ±0.02 Å, with symmetry used for equivalent atoms. In r²SCAN's small supercell that was done for the nearest 17 atoms, out to about the second neighbours, and every method takes the outer ones' part from there. HSE06 and PBEsol take the change from the small supercell to the large one from r²SCAN. Further out, to about 8 Å, the change in the force constants comes from the defect's strain and the pure crystal's third-order constants.", "Each phonon's rate of scattering is the T-matrix's, which holds to all orders for one defect in an endless crystal (after Mingo and others, 2010). It's averaged over the defect's orientations, multiplied by the concentration, and added to the phonon's other rates. A rate that is given for a frequency is a weighted mean over the phonons within about 12% of it, each scaled to it as the fourth power (or within about 20% and as the square, for the pure crystal's). So near a sharp resonance it can be far from the rate at that very frequency. Mass and bonds interfere, so their separate parts don't add up to the whole. A resonance here is a frequency at which one scattering channel's phase shift rises through an odd multiple of π/2, where that channel scatters as strongly as it can. It may be sharp or very broad, and is counted only if the shift goes on by at least 0.1π before it falls back. The shifts are found with the crystal's spectrum smoothed over about 0.2% of its highest frequency, so a resonance that needs a sharper feature of that spectrum, such as a flat band's edge, isn't counted. In 200 tests on coarser grids of frequencies and wavevectors, 96% gave the same result within 3%. In the others the lowest resonance moved by up to 60%, or was found on only one grid.", "The pure crystal was relaxed in each method, at 0 K and with no thermal expansion. HSE06's was relaxed in r²SCAN with the hybrid's change in the forces and stress added, as found in a supercell of 72 atoms.", "Its harmonic force constants come from moving each atom by ±0.02 Å, in r²SCAN in a supercell of 256 atoms. HSE06's and PBEsol's are those, plus the method's own difference from r²SCAN in 72 atoms. Each supercell has one k-point, away from Γ, and a cutoff of 420 eV. The dipoles' long-range part has VASP's Born charges in PBEsol, and the electronic permittivity in r²SCAN from our DFT code. It's multiplied by 1.02 in HSE06 and 0.92 in PBEsol, as fitted to their distant force constants.", "Its third- and fourth-order constants were fitted to the forces in small, randomly shaken supercells, in r²SCAN and in PBEsol. HSE06 has no fit of its own. It takes r²SCAN's, with the third order multiplied by 1.03, the ratio of the two methods' cubic forces in one shaken supercell.", "The conductivity is the lattice's alone, with three-phonon, four-phonon and natural isotope scattering, and is a mean over directions unless one is named. Relaxation times were summed over a mesh of 3,703 wavevectors, except in the three lowest branches, which our own script summed over 6,000 distinct ones that crowd towards Γ. There the three- and four-phonon rates are interpolated, with the three-phonon ones near Γ calculated on meshes two and four times as fine. For longer waves than were calculated, both are taken to fall as the square of the frequency. What the full solution of the Boltzmann equation adds to the relaxation times' result was taken from a mesh of 1,125 wavevectors, and the tunnelling between branches was added."], "known_error": "This method missed our pass mark against measurements at 300 K. For 11 impurities that give few free carriers, r²SCAN's added thermal resistivity is typically off by a factor of 1.6, either way, where the mark was 1.5. The worst three are off by 2.5 to 3, and the conductivity itself typically by 22%. Of 21 pairs of their samples that differ clearly, 15 are in the right order. A twelfth impurity gave no result. The change in the force constants is cut off beyond the nearest atoms, in every method alike. Against r²SCAN's own forces for a frozen sound wave, on ten dopants, that put the bonds' part of the scattering off by about 10% in the middle of the acoustic band, and by a typical factor of 1.5 (2.7 at worst) at the lowest frequencies tested, either way. Against published calculations of 12 defects, r²SCAN's added resistivity is within 40% for nine. For three shallow dopants it's about two to four times smaller than theirs, which we haven't explained."}, "results": {"r²SCAN": {"mean_conductivity_at_300_K_W_per_m_K": {"pure": 412, "1e17 per cm³": 408, "1e18 per cm³": 381, "1e19 per cm³": 295, "1e20 per cm³": 157, "1e21 per cm³": 50.3}, "defects_per_cm3_that_lower_it_by": {"a tenth": 1.5e+18, "half": 4.6e+19}, "with_1e20_defects_per_cm3": {"fall_at_300_K_percent": 62, "added_thermal_resistivity_at_300_K_m_K_per_kW": 4.0, "conductivity_at_300_K_with_part_of_the_scattering_W_per_m_K": {"the change of mass alone": 158, "the change of the bonds alone": 333}, "other_conductivities_W_per_m_K": {"across c, at 300 K": {"pure": 438, "with_defects": 162}, "along c, at 300 K": {"pure": 360, "with_defects": 146}, "at 200 K": {"pure": 898, "with_defects": 234}, "at 400 K": {"pure": 260, "with_defects": 120}, "at 600 K": {"pure": 150, "with_defects": 84.4}, "with boundaries that limit free paths to 20 nm, at 300 K": {"pure": 32.1, "with_defects": 25.9}, "with boundaries that limit free paths to 100 nm, at 300 K": {"pure": 93.8, "with_defects": 55.0}, "with boundaries that limit free paths to 1000 nm, at 300 K": {"pure": 233, "with_defects": 88.2}}, "below_which_half_of_the_heat_is_carried_by_relaxation_times_at_300_K": {"frequency_THz": {"pure": 5.1}, "free_path_nm": {"pure": 700}}, "mean_scattering_rates_of_phonons_at_300_K_per_ns": {"2 THz": {"by_the_defects": 1.1, "by_their_mass_alone": 0.96, "by_their_bonds_alone": 0.016, "in_the_pure_crystal": 1.9}, "3 THz": {"by_the_defects": 11, "by_their_mass_alone": 7.5, "by_their_bonds_alone": 0.1, "in_the_pure_crystal": 6.6}, "4 THz": {"by_the_defects": 140, "by_their_mass_alone": 53, "by_their_bonds_alone": 0.43, "in_the_pure_crystal": 6.6}, "6 THz": {"by_the_defects": 180, "by_their_mass_alone": 340, "by_their_bonds_alone": 5.0, "in_the_pure_crystal": 22}, "8 THz": {"by_the_defects": 70, "by_their_mass_alone": 80, "by_their_bonds_alone": 47, "in_the_pure_crystal": 30}, "12 THz": {"by_the_defects": 67, "by_their_mass_alone": 65, "by_their_bonds_alone": 23, "in_the_pure_crystal": 100}}}, "lowest_resonance": {"frequency_THz": 4.8}, "the_guest's_neighbours": [{"to": "4 C", "distance_Å": 2.09, "stretching_constant_eV_per_Å2": 12.5}], "Si's_neighbours_in_the_pure_crystal": [{"to": "4 C", "distance_Å": 1.89, "stretching_constant_eV_per_Å2": 10.0}], "principal_stiffnesses_against_moving_that_atom_alone_eV_per_Å2": {"Sn": [25.4, 26.0, 26.0], "Si in the pure crystal": [25.7, 26.5, 26.5]}}, "HSE06": {"mean_conductivity_at_300_K_W_per_m_K": {"pure": 454, "1e17 per cm³": 448, "1e18 per cm³": 414, "1e19 per cm³": 315, "1e20 per cm³": 164, "1e21 per cm³": 52.0}, "defects_per_cm3_that_lower_it_by": {"a tenth": 1.2e+18, "half": 4e+19}, "with_1e20_defects_per_cm3": {"fall_at_300_K_percent": 64, "added_thermal_resistivity_at_300_K_m_K_per_kW": 3.9, "conductivity_at_300_K_with_part_of_the_scattering_W_per_m_K": {"the change of mass alone": 166, "the change of the bonds alone": 364}, "other_conductivities_W_per_m_K": {"across c, at 300 K": {"pure": 482, "with_defects": 169}, "along c, at 300 K": {"pure": 396, "with_defects": 154}, "at 200 K": {"pure": 973, "with_defects": 241}, "at 400 K": {"pure": 287, "with_defects": 127}, "at 600 K": {"pure": 165, "with_defects": 89.5}, "with boundaries that limit free paths to 20 nm, at 300 K": {"pure": 33.0, "with_defects": 26.5}, "with boundaries that limit free paths to 100 nm, at 300 K": {"pure": 98.2, "with_defects": 56.8}, "with boundaries that limit free paths to 1000 nm, at 300 K": {"pure": 251, "with_defects": 91.6}}, "below_which_half_of_the_heat_is_carried_by_relaxation_times_at_300_K": {"frequency_THz": {"pure": 5.1}, "free_path_nm": {"pure": 820}}, "mean_scattering_rates_of_phonons_at_300_K_per_ns": {"2 THz": {"by_the_defects": 1.1, "by_their_mass_alone": 0.96, "by_their_bonds_alone": 0.016, "in_the_pure_crystal": 1.8}, "3 THz": {"by_the_defects": 11, "by_their_mass_alone": 7.5, "by_their_bonds_alone": 0.1, "in_the_pure_crystal": 6.0}, "4 THz": {"by_the_defects": 140, "by_their_mass_alone": 52, "by_their_bonds_alone": 0.43, "in_the_pure_crystal": 5.9}, "6 THz": {"by_the_defects": 180, "by_their_mass_alone": 330, "by_their_bonds_alone": 5.0, "in_the_pure_crystal": 20}, "8 THz": {"by_the_defects": 70, "by_their_mass_alone": 79, "by_their_bonds_alone": 46, "in_the_pure_crystal": 30}, "12 THz": {"by_the_defects": 68, "by_their_mass_alone": 66, "by_their_bonds_alone": 23, "in_the_pure_crystal": 91}}}, "lowest_resonance": {"frequency_THz": 4.8}, "the_guest's_neighbours": [{"to": "3 C", "distance_Å": 2.07, "stretching_constant_eV_per_Å2": 13.5}, {"to": "1 C", "distance_Å": 2.08, "stretching_constant_eV_per_Å2": 12.5}], "Si's_neighbours_in_the_pure_crystal": [{"to": "4 C", "distance_Å": 1.88, "stretching_constant_eV_per_Å2": 10.5}], "principal_stiffnesses_against_moving_that_atom_alone_eV_per_Å2": {"Sn": [25.8, 26.5, 26.5], "Si in the pure crystal": [26.4, 27.1, 27.1]}}, "PBEsol": {"mean_conductivity_at_300_K_W_per_m_K": {"pure": 415, "1e17 per cm³": 409, "1e18 per cm³": 375, "1e19 per cm³": 285, "1e20 per cm³": 151, "1e21 per cm³": 48.8}, "defects_per_cm3_that_lower_it_by": {"a tenth": 1.1e+18, "half": 4e+19}, "with_1e20_defects_per_cm3": {"fall_at_300_K_percent": 64, "added_thermal_resistivity_at_300_K_m_K_per_kW": 4.2, "conductivity_at_300_K_with_part_of_the_scattering_W_per_m_K": {"the change of mass alone": 153, "the change of the bonds alone": 337}, "other_conductivities_W_per_m_K": {"across c, at 300 K": {"pure": 440, "with_defects": 156}, "along c, at 300 K": {"pure": 363, "with_defects": 141}, "at 200 K": {"pure": 888, "with_defects": 223}, "at 400 K": {"pure": 262, "with_defects": 116}, "at 600 K": {"pure": 151, "with_defects": 81.2}, "with boundaries that limit free paths to 20 nm, at 300 K": {"pure": 31.6, "with_defects": 25.4}, "with boundaries that limit free paths to 100 nm, at 300 K": {"pure": 92.0, "with_defects": 53.8}, "with boundaries that limit free paths to 1000 nm, at 300 K": {"pure": 230, "with_defects": 85.9}}, "below_which_half_of_the_heat_is_carried_by_relaxation_times_at_300_K": {"frequency_THz": {"pure": 4.9}, "free_path_nm": {"pure": 850}}, "mean_scattering_rates_of_phonons_at_300_K_per_ns": {"2 THz": {"by_the_defects": 1.4, "by_their_mass_alone": 1.1, "by_their_bonds_alone": 0.019, "in_the_pure_crystal": 2.2}, "3 THz": {"by_the_defects": 15, "by_their_mass_alone": 9.4, "by_their_bonds_alone": 0.12, "in_the_pure_crystal": 6.0}, "4 THz": {"by_the_defects": 230, "by_their_mass_alone": 75, "by_their_bonds_alone": 0.53, "in_the_pure_crystal": 5.8}, "6 THz": {"by_the_defects": 130, "by_their_mass_alone": 240, "by_their_bonds_alone": 6.9, "in_the_pure_crystal": 23}, "8 THz": {"by_the_defects": 69, "by_their_mass_alone": 70, "by_their_bonds_alone": 52, "in_the_pure_crystal": 35}, "12 THz": {"by_the_defects": 63, "by_their_mass_alone": 62, "by_their_bonds_alone": 17, "in_the_pure_crystal": 100}}}, "lowest_resonance": {"frequency_THz": 4.6}, "the_guest's_neighbours": [{"to": "3 C", "distance_Å": 2.08, "stretching_constant_eV_per_Å2": 12.7}, {"to": "1 C", "distance_Å": 2.09, "stretching_constant_eV_per_Å2": 11.7}], "Si's_neighbours_in_the_pure_crystal": [{"to": "4 C", "distance_Å": 1.89, "stretching_constant_eV_per_Å2": 10.1}], "principal_stiffnesses_against_moving_that_atom_alone_eV_per_Å2": {"Sn": [23.8, 24.5, 24.5], "Si in the pure crystal": [24.6, 25.3, 25.3]}}}, "agreement": "At 300 K, 1e20 of these defects per cm³ lower the mean conductivity by 62% in r²SCAN, 64% in HSE06 and 64% in PBEsol. So the methods agree closely on the added resistivity, whose largest value is 1.08 times the smallest. Beside that of the Si that it replaces, the guest's mean stiffness is 2% lower in r²SCAN, 2% lower in HSE06 and 3% lower in PBEsol. In every method the change of mass alone scatters more than that of the bonds. The lowest resonance is at 4.8 THz in r²SCAN, 4.8 THz in HSE06 and 4.6 THz in PBEsol.", "structure": {"host": {"cell_in_Å": {"r²SCAN": {"a": 3.076, "c": 10.071}, "HSE06": {"a": 3.069, "c": 10.048}, "PBEsol": {"a": 3.079, "c": 10.08}}, "sites_in_r²SCAN": [["Si", "2a", 0.0, 0.0, 0.0], ["Si", "2b", 0.3333, 0.6667, 0.25], ["C", "2a", 0.0, 0.0, 0.1874], ["C", "2b", 0.3333, 0.6667, 0.4381]], "starting_structure": "a calculated one from the Alexandria database"}, "the_guest's_place_in_r²SCAN_as_fractions_of_the_cell": [0.333, 0.666, 0.251], "nearby_atoms_in_r²SCAN_in_Å_from_the_guest_with_x_along_a_and_y_in_the_plane_of_a_and_b": [["Sn", 0.0, 0.0, 0.0], ["C", 1.7, 0.98, -0.71], ["C", 0.0, -1.96, -0.71], ["C", 0.0, 0.0, 2.09], ["C", -1.7, 0.98, -0.71], ["Si", -1.57, 2.7, -0.01], ["Si", 1.55, -2.7, -0.01], ["Si", 3.12, 0.01, -0.01], ["Si", 1.57, 2.7, -0.01], ["Si", -3.12, 0.02, -0.01], ["Si", -1.55, -2.7, -0.01], ["Si", 0.0, -1.81, -2.56], ["Si", 0.0, -1.79, 2.56], ["Si", -1.57, 0.91, -2.56], ["Si", -1.55, 0.9, 2.56], ["Si", 1.57, 0.9, -2.56], ["Si", 1.56, 0.9, 2.56]]}, "notes": {"on all the methods": ["These values are for this defect alone, spread at random, with no clusters or precipitates. The higher concentrations may be far more than the crystal can dissolve.", "Spin–orbit coupling is left out.", "In r²SCAN, the added resistivity at 1e20 per cm³ changes by 3.7% without the finest mesh of wavevectors, by relaxation times, and by 0.39% if the second neighbours' own force constants come from the strain alone.", "In the small supercell, one k-point leaves a force of up to 0.19 eV/Å in r²SCAN on the structure that was relaxed with several. So the defect feels its periodic images strongly there, and the other methods' differences from r²SCAN are less sure.", "The pure crystal's own force constants and scattering rates were calculated once beforehand, in 392 core-hours, which the runs below leave out."]}, "run_times": ["r²SCAN relaxation in VASP, 2 runs (72 to 256 atoms): 317 to 1,165 s each on 32 vCPUs (AMD EPYC).", "r²SCAN relaxation in VASP (72 atoms): 71 s on 16 vCPUs (Intel Xeon).", "r²SCAN force constants in VASP (72 atoms): 1,387 s on 16 vCPUs (AMD EPYC).", "the change in the force constants, and the supercell's stability, 4 runs: 1 to 2 s each on 4 vCPUs (AMD EPYC, Intel Xeon).", "r²SCAN force constants in VASP, 3 runs (256 atoms): 2,115 to 2,908 s each on 32 vCPUs (AMD EPYC).", "the T-matrix, and the Boltzmann equation in phono3py, 3 runs: 231 to 297 s each on 16 vCPUs (AMD EPYC, Intel Xeon).", "the scattering's phase shifts, for any resonances, 3 runs: 82 to 94 s each on 16 vCPUs (AMD EPYC).", "HSE06 relaxation in VASP (72 atoms): 187 s on 16 vCPUs (Intel Xeon).", "HSE06 force constants in VASP (72 atoms): 1,479 s on 16 vCPUs (AMD EPYC).", "PBEsol relaxation in VASP (72 atoms): 46 s on 16 vCPUs (AMD EPYC).", "PBEsol force constants in VASP (72 atoms): 342 s on 16 vCPUs (AMD EPYC)."]}